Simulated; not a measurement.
{"material": "amorphous Al₀.₅B₀.₅O₁.₀₉N₀.₂₇ on GaN", "family": "amorphous insulators on GaN and silicon carbide", "design": {"channel": "GaN", "host": "B", "guest": "Al", "share": 0.5, "nitrogen": 0.2}, "what": "one periodic stack of amorphous Al₀.₅B₀.₅O₁.₀₉N₀.₂₇ and GaN(0001), with two interfaces", "formula": "Al30Ga120B30H18N138O72", "method": "Quenched from the melt with the learned potential PET-MAD, and partly relaxed in r²SCAN with the channel's inner planes held. The barriers use this stack's line-up, HSE06 edges for the channel, and dielectric-dependent PBE0 edges for the vibrating glass. The channel is two mirrored halves, whose backs are capped with hydrogen and face each other across a gap.", "check_against_measurements": {"summary": "Barriers for holes were compared with 18 photoemission values from three groups, mostly of simple oxides on GaN. A change of insulator within one group's values was 0.63 eV off, against 1.03 eV for predicting no change, but among the metal oxides alone it was hardly better than predicting no change. Barriers for electrons failed the same check (1.6 eV off, no better than no change), and oxynitrides, the interface's own dipole and the other properties are unchecked.", "properties": {"barrier for holes": {"bar": "missed, with an error in a change of 0.63 eV, where 0.5 was allowed and predicting no change gives 1.03", "least_change_taken_as_resolved": "0.65 eV"}}, "failed": {"barrier for electrons": "an error in a change of 1.63 eV, against a bar of 0.50 and 1.60 for predicting no change"}}, "known_limit": "Against 12 measured cases on GaN and SiC, ten of this method's conduction edges were within about 0.8 eV, as often high as low. MgO's was about 3 eV too low, and that of an oxide of Al and Ti 1.5 eV too high. So a change in the barrier for electrons between insulators was no better than predicting none.", "caveats": ["By our own rule, a cell is partly crystallised if its cations' strongest Bragg peak is over half a perfect crystal's. Glassy ones have 0.15 to 0.4 of it, and some lie between.", "The hybrid's gaps of these glasses can miss those of real films by about 2 eV either way. Silica's is 9.9 eV against a measured 8.9 (Afanas'ev and Stesmans, 2000), and MgO's barriers on GaN are 2.3 eV for holes and 0.1 for electrons, against a measured 1.2 and 2.8 (Supardan and colleagues, 2019)."], "against_photoemission": "This very pair wasn't compared. In the check's Al₂O₃ on GaN, the insulator's conduction edge over the channel's valence edge is 0.13 eV above the median of 3 series of measurements (whose values span 0.8 eV), and the barrier for holes is within 0.1 eV of the median of 2 series of measurements (whose values span 0.8 eV). In the check's Al₀.₆₄Ti₀.₃₆O₁.₆₈ on GaN, the insulator's conduction edge over the channel's valence edge is 1.55 eV above one group's measured value, and the barrier for holes is 0.66 eV above one group's measured value. Nitrogen moves the valence edge, and this design may miss by another amount.", "quench_ps": 13.8, "partly_crystallised": false, "strongest_bragg_peak_of_the_cations": 0.153, "barriers_ev": {"electrons": 3.03, "holes": 0.77}, "r2scan_gap_at_one_k_point_ev": 1.487, "largest_force_left_ev_angstrom": 0.208, "structure_from_learned_potential": {"lattice_angstrom": [[9.567, 5.524, 0.0], [-9.567, 5.524, 0.0], [0.0, 0.0, 47.618]], "sites_fractional": [["Ga", 0.0084, 0.5025, 0.5899], ["Ga", 0.1645, 0.8348, 0.5861], ["Ga", 0.0054, 0.0086, 0.5859], ["Ga", 0.1646, 0.3361, 0.5871], ["Ga", 0.339, 0.6783, 0.5899], ["Ga", 0.3378, 0.1732, 0.5852], ["Ga", 0.5132, 0.5073, 0.5905], ["Ga", 0.6818, 0.8425, 0.5904], ["Ga", 0.4985, 0.002, 0.5869], ["Ga", 0.6691, 0.3371, 0.5873], ["Ga", 0.849, 0.6749, 0.5922], ["Ga", 0.8299, 0.1752, 0.5898], ["N", 0.171, 0.6689, 0.575], ["N", 0.3329, 0.0021, 0.5741], ["N", 0.1716, 0.1745, 0.5741], ["N", 0.3402, 0.5074, 0.579], ["N", 0.5113, 0.8392, 0.5766], ["N", 0.505, 0.3423, 0.5744], ["N", 0.678, 0.6741, 0.5772], ["N", 0.8371, 0.0115, 0.5758], ["N", 0.6629, 0.1673, 0.5744], ["N", 0.8415, 0.5041, 0.5763], ["N", 0.0005, 0.8396, 0.5742], ["N", 0.9982, 0.334, 0.5748], ["Ga", 0.1667, 0.6659, 0.5344], ["Ga", 0.3331, 0.9998, 0.5335], ["Ga", 0.1669, 0.1675, 0.5335], ["Ga", 0.3353, 0.5016, 0.5355], ["Ga", 0.5022, 0.8339, 0.5349], ["Ga", 0.5015, 0.3355, 0.5339], ["Ga", 0.6692, 0.6681, 0.5356], ["Ga", 0.8328, 0.0016, 0.5347], ["Ga", 0.6667, 0.1668, 0.534], ["Ga", 0.8353, 0.5014, 0.5352], ["Ga", 0.9988, 0.8329, 0.5339], ["Ga", 0.9986, 0.3331, 0.5343], ["N", 0.0, 0.5, 0.5212], ["N", 0.1667, 0.8333, 0.5212], ["N", 0.0, 0.0, 0.5212], ["N", 0.1667, 0.3333, 0.5212], ["N", 0.3333, 0.6667, 0.5212], ["N", 0.3333, 0.1667, 0.5212], ["N", 0.5, 0.5, 0.5212], ["N", 0.6667, 0.8333, 0.5212], ["N", 0.5, 0.0, 0.5212], ["N", 0.6667, 0.3333, 0.5212], ["N", 0.8333, 0.6667, 0.5212], ["N", 0.8333, 0.1667, 0.5212], ["Ga", 0.0, 0.5, 0.4801], ["Ga", 0.1667, 0.8333, 0.4801], ["Ga", 0.0, 0.0, 0.4801], ["Ga", 0.1667, 0.3333, 0.4801], ["Ga", 0.3333, 0.6667, 0.4801], ["Ga", 0.3333, 0.1667, 0.4801], ["Ga", 0.5, 0.5, 0.4801], ["Ga", 0.6667, 0.8333, 0.4801], ["Ga", 0.5, 0.0, 0.4801], ["Ga", 0.6667, 0.3333, 0.4801], ["Ga", 0.8333, 0.6667, 0.4801], ["Ga", 0.8333, 0.1667, 0.4801], ["N", 0.1667, 0.6667, 0.4667], ["N", 0.3333, 1.0, 0.4667], ["N", 0.1667, 0.1667, 0.4667], ["N", 0.3333, 0.5, 0.4667], ["N", 0.5, 0.8333, 0.4667], ["N", 0.5, 0.3333, 0.4667], ["N", 0.6667, 0.6667, 0.4667], ["N", 0.8333, 1.0, 0.4667], ["N", 0.6667, 0.1667, 0.4667], ["N", 0.8333, 0.5, 0.4667], ["N", 0.0, 0.8333, 0.4667], ["N", 1.0, 0.3333, 0.4667], ["Ga", 0.1667, 0.6667, 0.4256], ["Ga", 0.3333, 1.0, 0.4256], ["Ga", 0.1667, 0.1667, 0.4256], ["Ga", 0.3333, 0.5, 0.4256], ["Ga", 0.5, 0.8333, 0.4256], ["Ga", 0.5, 0.3333, 0.4256], ["Ga", 0.6667, 0.6667, 0.4256], ["Ga", 0.8333, 1.0, 0.4256], ["Ga", 0.6667, 0.1667, 0.4256], ["Ga", 0.8333, 0.5, 0.4256], ["Ga", 0.0, 0.8333, 0.4256], ["Ga", 1.0, 0.3333, 0.4256], ["N", 0.0, 0.5, 0.4122], ["N", 0.1667, 0.8333, 0.4122], ["N", 0.0, 0.0, 0.4122], ["N", 0.1667, 0.3333, 0.4122], ["N", 0.3333, 0.6667, 0.4122], ["N", 0.3333, 0.1667, 0.4122], ["N", 0.5, 0.5, 0.4122], ["N", 0.6667, 0.8333, 0.4122], ["N", 0.5, 0.0, 0.4122], ["N", 0.6667, 0.3333, 0.4122], ["N", 0.8333, 0.6667, 0.4122], ["N", 0.8333, 0.1667, 0.4122], ["Ga", 0.0, 0.5, 0.3711], ["Ga", 0.1667, 0.8333, 0.3711], ["Ga", 0.0, 0.0, 0.3711], ["Ga", 0.1667, 0.3333, 0.3711], ["Ga", 0.3333, 0.6667, 0.3711], ["Ga", 0.3333, 0.1667, 0.3711], ["Ga", 0.5, 0.5, 0.3711], ["Ga", 0.6667, 0.8333, 0.3711], ["Ga", 0.5, 0.0, 0.3711], ["Ga", 0.6667, 0.3333, 0.3711], ["Ga", 0.8333, 0.6667, 0.3711], ["Ga", 0.8333, 0.1667, 0.3711], ["N", 0.1667, 0.6667, 0.3576], ["N", 0.3333, 1.0, 0.3576], ["N", 0.1667, 0.1667, 0.3576], ["N", 0.3333, 0.5, 0.3576], ["N", 0.5, 0.8333, 0.3576], ["N", 0.5, 0.3333, 0.3576], ["N", 0.6667, 0.6667, 0.3576], ["N", 0.8333, 1.0, 0.3576], ["N", 0.6667, 0.1667, 0.3576], ["N", 0.8333, 0.5, 0.3576], ["N", 0.0, 0.8333, 0.3576], ["N", 1.0, 0.3333, 0.3576], ["H", 0.3333, 1.0, 0.3362], ["H", 0.1667, 0.1667, 0.3362], ["H", 0.3333, 0.5, 0.3362], ["H", 0.5, 0.8333, 0.3362], ["H", 0.6667, 0.6667, 0.3362], ["H", 0.6667, 0.1667, 0.3362], ["H", 0.8333, 0.5, 0.3362], ["H", 0.0, 0.8333, 0.3362], ["H", 1.0, 0.3333, 0.3362], ["Ga", 0.9983, 0.4954, 0.0021], ["Ga", 0.1636, 0.8188, 0.0005], ["Ga", 0.9957, 0.9897, 0.0002], ["Ga", 0.1791, 0.3334, 0.0015], ["Ga", 0.3428, 0.6676, 0.0006], ["Ga", 0.3269, 0.1519, 0.9996], ["Ga", 0.4753, 0.4865, 0.0003], ["Ga", 0.668, 0.8288, 0.0025], ["Ga", 0.5123, 0.9983, 0.0005], ["Ga", 0.6592, 0.3263, 0.0006], ["Ga", 0.8301, 0.659, 0.9983], ["Ga", 0.8365, 0.1671, 0.9982], ["N", 0.1711, 0.6591, 0.0145], ["N", 0.3365, 0.9903, 0.0133], ["N", 0.1635, 0.1572, 0.0128], ["N", 0.3304, 0.5033, 0.0174], ["N", 0.5042, 0.8323, 0.0149], ["N", 0.4904, 0.3261, 0.0123], ["N", 0.6576, 0.6527, 0.0118], ["N", 0.8355, 0.0, 0.0134], ["N", 0.6726, 0.1691, 0.0139], ["N", 0.826, 0.4932, 0.013], ["N", 0.9946, 0.8233, 0.0139], ["N", 0.0053, 0.3291, 0.0122], ["Ga", 0.1683, 0.6663, 0.0549], ["Ga", 0.3339, 0.9984, 0.0542], ["Ga", 0.1663, 0.1651, 0.0544], ["Ga", 0.3335, 0.5013, 0.0566], ["Ga", 0.4998, 0.8331, 0.0553], ["Ga", 0.4985, 0.3326, 0.0542], ["Ga", 0.6655, 0.6642, 0.0539], ["Ga", 0.8343, 0.001, 0.0545], ["Ga", 0.6677, 0.1668, 0.0547], ["Ga", 0.832, 0.4997, 0.0545], ["Ga", 0.9993, 0.8319, 0.0546], ["Ga", 0.0007, 0.3323, 0.0541], ["N", 0.0, 0.5, 0.068], ["N", 0.1667, 0.8333, 0.068], ["N", 0.0, 0.0, 0.068], ["N", 0.1667, 0.3333, 0.068], ["N", 0.3333, 0.6667, 0.068], ["N", 0.3333, 0.1667, 0.068], ["N", 0.5, 0.5, 0.068], ["N", 0.6667, 0.8333, 0.068], ["N", 0.5, 0.0, 0.068], ["N", 0.6667, 0.3333, 0.068], ["N", 0.8333, 0.6667, 0.068], ["N", 0.8333, 0.1667, 0.068], ["Ga", 0.0, 0.5, 0.1091], ["Ga", 0.1667, 0.8333, 0.1091], ["Ga", 0.0, 0.0, 0.1091], ["Ga", 0.1667, 0.3333, 0.1091], ["Ga", 0.3333, 0.6667, 0.1091], ["Ga", 0.3333, 0.1667, 0.1091], ["Ga", 0.5, 0.5, 0.1091], ["Ga", 0.6667, 0.8333, 0.1091], ["Ga", 0.5, 0.0, 0.1091], ["Ga", 0.6667, 0.3333, 0.1091], ["Ga", 0.8333, 0.6667, 0.1091], ["Ga", 0.8333, 0.1667, 0.1091], ["N", 0.1667, 0.6667, 0.1225], ["N", 0.3333, 1.0, 0.1225], ["N", 0.1667, 0.1667, 0.1225], ["N", 0.3333, 0.5, 0.1225], ["N", 0.5, 0.8333, 0.1225], ["N", 0.5, 0.3333, 0.1225], ["N", 0.6667, 0.6667, 0.1225], ["N", 0.8333, 1.0, 0.1225], ["N", 0.6667, 0.1667, 0.1225], ["N", 0.8333, 0.5, 0.1225], ["N", 0.0, 0.8333, 0.1225], ["N", 1.0, 0.3333, 0.1225], ["Ga", 0.1667, 0.6667, 0.1636], ["Ga", 0.3333, 1.0, 0.1636], ["Ga", 0.1667, 0.1667, 0.1636], ["Ga", 0.3333, 0.5, 0.1636], ["Ga", 0.5, 0.8333, 0.1636], ["Ga", 0.5, 0.3333, 0.1636], ["Ga", 0.6667, 0.6667, 0.1636], ["Ga", 0.8333, 1.0, 0.1636], ["Ga", 0.6667, 0.1667, 0.1636], ["Ga", 0.8333, 0.5, 0.1636], ["Ga", 0.0, 0.8333, 0.1636], ["Ga", 1.0, 0.3333, 0.1636], ["N", 0.0, 0.5, 0.1771], ["N", 0.1667, 0.8333, 0.1771], ["N", 0.0, 0.0, 0.1771], ["N", 0.1667, 0.3333, 0.1771], ["N", 0.3333, 0.6667, 0.1771], ["N", 0.3333, 0.1667, 0.1771], ["N", 0.5, 0.5, 0.1771], ["N", 0.6667, 0.8333, 0.1771], ["N", 0.5, 0.0, 0.1771], ["N", 0.6667, 0.3333, 0.1771], ["N", 0.8333, 0.6667, 0.1771], ["N", 0.8333, 0.1667, 0.1771], ["Ga", 0.0, 0.5, 0.2182], ["Ga", 0.1667, 0.8333, 0.2182], ["Ga", 0.0, 0.0, 0.2182], ["Ga", 0.1667, 0.3333, 0.2182], ["Ga", 0.3333, 0.6667, 0.2182], ["Ga", 0.3333, 0.1667, 0.2182], ["Ga", 0.5, 0.5, 0.2182], ["Ga", 0.6667, 0.8333, 0.2182], ["Ga", 0.5, 0.0, 0.2182], ["Ga", 0.6667, 0.3333, 0.2182], ["Ga", 0.8333, 0.6667, 0.2182], ["Ga", 0.8333, 0.1667, 0.2182], ["N", 0.1667, 0.6667, 0.2316], ["N", 0.3333, 1.0, 0.2316], ["N", 0.1667, 0.1667, 0.2316], ["N", 0.3333, 0.5, 0.2316], ["N", 0.5, 0.8333, 0.2316], ["N", 0.5, 0.3333, 0.2316], ["N", 0.6667, 0.6667, 0.2316], ["N", 0.8333, 1.0, 0.2316], ["N", 0.6667, 0.1667, 0.2316], ["N", 0.8333, 0.5, 0.2316], ["N", 0.0, 0.8333, 0.2316], ["N", 1.0, 0.3333, 0.2316], ["H", 0.3333, 1.0, 0.253], ["H", 0.1667, 0.1667, 0.253], ["H", 0.3333, 0.5, 0.253], ["H", 0.5, 0.8333, 0.253], ["H", 0.6667, 0.6667, 0.253], ["H", 0.6667, 0.1667, 0.253], ["H", 0.8333, 0.5, 0.253], ["H", 0.0, 0.8333, 0.253], ["H", 1.0, 0.3333, 0.253], ["N", 0.8344, 0.1773, 0.9572], ["N", 0.5226, 0.6616, 0.6659], ["O", 0.5936, 0.2719, 0.9627], ["N", 0.0759, 0.9415, 0.8094], ["N", 0.1893, 0.422, 0.8493], ["O", 0.8761, 0.9535, 0.9129], ["O", 0.7198, 0.4623, 0.6792], ["O", 0.549, 0.2243, 0.8081], ["O", 0.3395, 0.468, 0.9114], ["O", 0.8861, 0.9757, 0.667], ["Al", 0.4588, 0.1858, 0.8831], ["Al", 0.8131, 0.8352, 0.9438], ["O", 0.0596, 0.8272, 0.8546], ["B", 0.6992, 0.0682, 0.9459], ["B", 0.462, 0.1742, 0.7849], ["B", 0.6582, 0.0029, 0.7117], ["O", 0.4159, 0.8549, 0.8518], ["O", 0.3129, 0.0725, 0.6678], ["Al", 0.4207, 0.939, 0.7443], ["Al", 0.9652, 0.9, 0.6895], ["Al", 0.6305, 0.4162, 0.7508], ["N", 0.6778, 0.9936, 0.9204], ["O", 0.8909, 0.6225, 0.7263], ["O", 0.9139, 0.3816, 0.6852], ["O", 0.3048, 0.3884, 0.9701], ["O", 0.4454, 0.753, 0.9079], ["O", 0.7852, 0.4673, 0.8242], ["O", 0.7373, 0.7978, 0.8332], ["Al", 0.0287, 0.0031, 0.8923], ["N", 0.0722, 0.8492, 0.6682], ["O", 0.6438, 0.9172, 0.6912], ["Al", 0.7503, 0.592, 0.7047], ["Al", 0.2862, 0.2273, 0.7675], ["B", 0.3576, 0.8391, 0.6907], ["B", 0.8003, 0.5003, 0.7988], ["Al", 0.3458, 0.5591, 0.7869], ["O", 0.1328, 0.9532, 0.9121], ["O", 0.6692, 0.4607, 0.9291], ["B", 0.9599, 0.2556, 0.9427], ["B", 0.705, 0.234, 0.6389], ["N", 0.9575, 0.9724, 0.8531], ["O", 0.3409, 0.1871, 0.6237], ["O", 0.3371, 0.5012, 0.6977], ["O", 0.1708, 0.5408, 0.8864], ["O", 0.233, 0.6343, 0.7885], ["O", 0.6282, 0.185, 0.6649], ["Al", 0.2589, 0.695, 0.9068], ["B", 0.0554, 0.129, 0.8537], ["O", 0.7332, 0.1472, 0.7112], ["O", 0.1922, 0.6158, 0.9386], ["Al", 0.4146, 0.4709, 0.7284], ["N", 0.8834, 0.6678, 0.6315], ["N", 0.3544, 0.4169, 0.6515], ["B", 0.0187, 0.3599, 0.6917], ["B", 0.9164, 0.594, 0.7522], ["B", 0.2517, 0.9319, 0.9011], ["O", 0.5828, 0.5363, 0.6296], ["O", 0.5943, 0.9645, 0.7387], ["O", 0.5532, 0.5003, 0.8192], ["O", 0.7866, 0.1874, 0.6279], ["B", 0.4843, 0.5372, 0.6494], ["Al", 0.4643, 0.1551, 0.6447], ["O", 0.7877, 0.7514, 0.6904], ["N", 0.6518, 0.3204, 0.6267], ["O", 0.1419, 0.8185, 0.6238], ["B", 0.1808, 0.5402, 0.8569], ["O", 0.4063, 0.6646, 0.9628], ["N", 0.795, 0.523, 0.7714], ["B", 0.704, 0.595, 0.9364], ["O", 0.8583, 0.0393, 0.796], ["O", 0.4775, 0.3097, 0.7687], ["N", 0.1082, 0.1832, 0.8802], ["O", 0.3444, 0.9475, 0.9226], ["N", 0.1298, 0.7792, 0.962], ["B", 0.2617, 0.3943, 0.6756], ["O", 0.4456, 0.9931, 0.6266], ["B", 0.7639, 0.9708, 0.9014], ["Al", 0.3329, 0.7543, 0.8188], ["Al", 0.2632, 0.4824, 0.9447], ["O", 0.0107, 0.0283, 0.6247], ["O", 0.1936, 0.2452, 0.6811], ["Al", 0.1713, 0.3669, 0.8911], ["O", 0.3781, 0.9364, 0.7091], ["O", 0.0553, 0.4803, 0.6266], ["O", 0.1031, 0.1623, 0.7655], ["Al", 0.672, 0.1658, 0.7454], ["B", 0.1886, 0.3474, 0.8255], ["N", 0.5548, 0.003, 0.9608], ["B", 0.603, 0.3281, 0.9367], ["O", 0.4524, 0.6902, 0.812], ["B", 0.0991, 0.6404, 0.955], ["N", 0.3054, 0.0941, 0.7877], ["O", 0.8004, 0.2053, 0.7716], ["O", 0.2671, 0.8838, 0.816], ["O", 0.1304, 0.4158, 0.6688], ["B", 0.0969, 0.401, 0.6394], ["O", 0.0368, 0.0148, 0.7161], ["O", 0.9899, 0.519, 0.9647], ["O", 0.6878, 0.8503, 0.9642], ["O", 0.122, 0.3012, 0.6261], ["B", 0.2204, 0.9358, 0.6673], ["Al", 0.5315, 0.8323, 0.8726], ["Al", 0.737, 0.3046, 0.6937], ["O", 0.3032, 0.0875, 0.9619], ["O", 0.0958, 0.1954, 0.8271], ["B", 0.3611, 0.8553, 0.6369], ["Al", 0.1188, 0.1931, 0.7189], ["Al", 0.4502, 0.0797, 0.9459], ["O", 0.9902, 0.9491, 0.961], ["O", 0.3032, 0.8526, 0.6643], ["Al", 0.7252, 0.5048, 0.6431], ["N", 0.6585, 0.6757, 0.9222], ["O", 0.0411, 0.2999, 0.7138], ["Al", 0.589, 0.3705, 0.8286], ["Al", 0.569, 0.6512, 0.8316], ["O", 0.5066, 0.1004, 0.7632], ["O", 0.3156, 0.0243, 0.8764], ["O", 0.2591, 0.3873, 0.8007], ["O", 0.2682, 0.8124, 0.7579], ["O", 0.2963, 0.2927, 0.7324], ["B", 0.7997, 0.8992, 0.8524], ["B", 0.8296, 0.1217, 0.7834], ["B", 0.0246, 0.7704, 0.6412], ["O", 0.8038, 0.6695, 0.958], ["O", 0.5092, 0.6581, 0.8661], ["N", 0.7251, 0.9359, 0.8727], ["O", 0.4116, 0.5701, 0.7548], ["Al", 0.0338, 0.0686, 0.7955], ["O", 0.7485, 0.8771, 0.6292], ["O", 0.5934, 0.5113, 0.7254], ["O", 0.5212, 0.2176, 0.918], ["Al", 0.5016, 0.6106, 0.9014], ["O", 0.1861, 0.6496, 0.8422], ["Al", 0.6966, 0.8246, 0.6699], ["Al", 0.2242, 0.8354, 0.8539], ["Al", 0.5362, 0.8313, 0.944], ["B", 0.1792, 0.6872, 0.7684], ["B", 0.8874, 0.9666, 0.6386], ["B", 0.0268, 0.901, 0.8373], ["B", 0.2193, 0.9714, 0.803], ["Al", 0.2318, 0.2287, 0.6447], ["O", 0.5441, 0.3243, 0.8631], ["O", 0.1965, 0.791, 0.8905], ["O", 0.3539, 0.7411, 0.6267], ["N", 0.0813, 0.3303, 0.9303], ["O", 0.0405, 0.6129, 0.7624], ["O", 0.3691, 0.7241, 0.6949], ["Al", 0.1414, 0.9378, 0.9492], ["O", 0.6803, 0.3179, 0.7293], ["B", 0.415, 0.6394, 0.685]]}, "structure_after_r2scan": {"lattice_angstrom": [[9.567, 5.524, 0.0], [-9.567, 5.524, 0.0], [0.0, 0.0, 47.618]], "sites_fractional": [["Ga", 0.0058, 0.4995, 0.5904], ["Ga", 0.1608, 0.8329, 0.5862], ["Ga", 0.0006, 0.0051, 0.5865], ["Ga", 0.1615, 0.3321, 0.5886], ["Ga", 0.335, 0.6759, 0.5903], ["Ga", 0.3353, 0.1721, 0.5853], ["Ga", 0.5095, 0.5048, 0.5911], ["Ga", 0.6769, 0.8399, 0.5906], ["Ga", 0.4958, 0.0002, 0.5868], ["Ga", 0.6678, 0.3361, 0.5874], ["Ga", 0.8458, 0.6724, 0.5921], ["Ga", 0.828, 0.1729, 0.5902], ["N", 0.1677, 0.667, 0.5751], ["N", 0.3302, 0.0006, 0.5741], ["N", 0.168, 0.1711, 0.5745], ["N", 0.3372, 0.505, 0.5793], ["N", 0.5073, 0.8371, 0.5766], ["N", 0.5036, 0.3413, 0.5744], ["N", 0.6742, 0.6716, 0.5773], ["N", 0.8332, 0.0088, 0.5757], ["N", 0.6611, 0.1657, 0.5746], ["N", 0.8399, 0.5026, 0.5762], ["N", 0.9971, 0.8374, 0.5741], ["N", 0.9963, 0.3317, 0.5748], ["Ga", 0.1662, 0.6655, 0.5346], ["Ga", 0.3327, 0.9997, 0.5337], ["Ga", 0.1663, 0.1673, 0.5339], ["Ga", 0.3345, 0.501, 0.536], ["Ga", 0.5017, 0.8335, 0.5351], ["Ga", 0.5014, 0.3356, 0.5341], ["Ga", 0.6686, 0.6676, 0.5358], ["Ga", 0.8325, 0.0015, 0.5349], ["Ga", 0.6666, 0.1667, 0.5342], ["Ga", 0.8353, 0.5013, 0.5353], ["Ga", 0.9984, 0.8328, 0.534], ["Ga", 0.9986, 0.3329, 0.5346], ["N", 0.0, 0.5, 0.5212], ["N", 0.1667, 0.8333, 0.5212], ["N", 0.0, 0.0, 0.5212], ["N", 0.1667, 0.3333, 0.5212], ["N", 0.3333, 0.6667, 0.5212], ["N", 0.3333, 0.1667, 0.5212], ["N", 0.5, 0.5, 0.5212], ["N", 0.6667, 0.8333, 0.5212], ["N", 0.5, 0.0, 0.5212], ["N", 0.6667, 0.3333, 0.5212], ["N", 0.8333, 0.6667, 0.5212], ["N", 0.8333, 0.1667, 0.5212], ["Ga", 0.0, 0.5, 0.4801], ["Ga", 0.1667, 0.8333, 0.4801], ["Ga", 0.0, 0.0, 0.4801], ["Ga", 0.1667, 0.3333, 0.4801], ["Ga", 0.3333, 0.6667, 0.4801], ["Ga", 0.3333, 0.1667, 0.4801], ["Ga", 0.5, 0.5, 0.4801], ["Ga", 0.6667, 0.8333, 0.4801], ["Ga", 0.5, 0.0, 0.4801], ["Ga", 0.6667, 0.3333, 0.4801], ["Ga", 0.8333, 0.6667, 0.4801], ["Ga", 0.8333, 0.1667, 0.4801], ["N", 0.1667, 0.6667, 0.4667], ["N", 0.3333, 1.0, 0.4667], ["N", 0.1667, 0.1667, 0.4667], ["N", 0.3333, 0.5, 0.4667], ["N", 0.5, 0.8333, 0.4667], ["N", 0.5, 0.3333, 0.4667], ["N", 0.6667, 0.6667, 0.4667], ["N", 0.8333, 1.0, 0.4667], ["N", 0.6667, 0.1667, 0.4667], ["N", 0.8333, 0.5, 0.4667], ["N", 0.0, 0.8333, 0.4667], ["N", 1.0, 0.3333, 0.4667], ["Ga", 0.1667, 0.6667, 0.4256], ["Ga", 0.3333, 1.0, 0.4256], ["Ga", 0.1667, 0.1667, 0.4256], ["Ga", 0.3333, 0.5, 0.4256], ["Ga", 0.5, 0.8333, 0.4256], ["Ga", 0.5, 0.3333, 0.4256], ["Ga", 0.6667, 0.6667, 0.4256], ["Ga", 0.8333, 1.0, 0.4256], ["Ga", 0.6667, 0.1667, 0.4256], ["Ga", 0.8333, 0.5, 0.4256], ["Ga", 0.0, 0.8333, 0.4256], ["Ga", 1.0, 0.3333, 0.4256], ["N", 0.0, 0.5, 0.4122], ["N", 0.1667, 0.8333, 0.4122], ["N", 0.0, 0.0, 0.4122], ["N", 0.1667, 0.3333, 0.4122], ["N", 0.3333, 0.6667, 0.4122], ["N", 0.3333, 0.1667, 0.4122], ["N", 0.5, 0.5, 0.4122], ["N", 0.6667, 0.8333, 0.4122], ["N", 0.5, 0.0, 0.4122], ["N", 0.6667, 0.3333, 0.4122], ["N", 0.8333, 0.6667, 0.4122], ["N", 0.8333, 0.1667, 0.4122], ["Ga", 0.0, 0.5, 0.3711], ["Ga", 0.1667, 0.8333, 0.3711], ["Ga", 0.0, 0.0, 0.3711], ["Ga", 0.1667, 0.3333, 0.3711], ["Ga", 0.3333, 0.6667, 0.3711], ["Ga", 0.3333, 0.1667, 0.3711], ["Ga", 0.5, 0.5, 0.3711], ["Ga", 0.6667, 0.8333, 0.3711], ["Ga", 0.5, 0.0, 0.3711], ["Ga", 0.6667, 0.3333, 0.3711], ["Ga", 0.8333, 0.6667, 0.3711], ["Ga", 0.8333, 0.1667, 0.3711], ["N", 0.1667, 0.6667, 0.3576], ["N", 0.3333, 1.0, 0.3576], ["N", 0.1667, 0.1667, 0.3576], ["N", 0.3333, 0.5, 0.3576], ["N", 0.5, 0.8333, 0.3576], ["N", 0.5, 0.3333, 0.3576], ["N", 0.6667, 0.6667, 0.3576], ["N", 0.8333, 1.0, 0.3576], ["N", 0.6667, 0.1667, 0.3576], ["N", 0.8333, 0.5, 0.3576], ["N", 0.0, 0.8333, 0.3576], ["N", 1.0, 0.3333, 0.3576], ["H", 0.3333, 1.0, 0.3362], ["H", 0.1667, 0.1667, 0.3362], ["H", 0.3333, 0.5, 0.3362], ["H", 0.5, 0.8333, 0.3362], ["H", 0.6667, 0.6667, 0.3362], ["H", 0.6667, 0.1667, 0.3362], ["H", 0.8333, 0.5, 0.3362], ["H", 0.0, 0.8333, 0.3362], ["H", 1.0, 0.3333, 0.3362], ["Ga", 0.9985, 0.4967, 0.0025], ["Ga", 0.1627, 0.8184, 1.0], ["Ga", 0.9957, 0.9924, 0.9993], ["Ga", 0.1711, 0.334, 0.001], ["Ga", 0.3445, 0.6682, 0.9992], ["Ga", 0.3246, 0.153, 0.9998], ["Ga", 0.4942, 0.4971, 0.0062], ["Ga", 0.6686, 0.8337, 0.0022], ["Ga", 0.5104, 0.998, 1.0], ["Ga", 0.6606, 0.3271, 0.0006], ["Ga", 0.8344, 0.6645, 0.997], ["Ga", 0.8356, 0.1696, 0.9975], ["N", 0.1725, 0.6599, 0.0143], ["N", 0.3353, 0.9909, 0.0132], ["N", 0.1631, 0.16, 0.0129], ["N", 0.3343, 0.5018, 0.0161], ["N", 0.5045, 0.8334, 0.0152], ["N", 0.4917, 0.3266, 0.0131], ["N", 0.6673, 0.6626, 0.0131], ["N", 0.8369, 0.0038, 0.0133], ["N", 0.6714, 0.169, 0.0139], ["N", 0.826, 0.4968, 0.0126], ["N", 0.9962, 0.8267, 0.0137], ["N", 0.0004, 0.3297, 0.0133], ["Ga", 0.1686, 0.6667, 0.0546], ["Ga", 0.3337, 0.9978, 0.054], ["Ga", 0.1657, 0.1652, 0.0541], ["Ga", 0.3322, 0.5011, 0.056], ["Ga", 0.4996, 0.8333, 0.0551], ["Ga", 0.4986, 0.331, 0.055], ["Ga", 0.6686, 0.6676, 0.0548], ["Ga", 0.835, 0.0021, 0.0541], ["Ga", 0.6678, 0.1664, 0.0544], ["Ga", 0.832, 0.5004, 0.0541], ["Ga", 0.9994, 0.8325, 0.0542], ["Ga", 0.9994, 0.3319, 0.0543], ["N", 0.0, 0.5, 0.068], ["N", 0.1667, 0.8333, 0.068], ["N", 0.0, 0.0, 0.068], ["N", 0.1667, 0.3333, 0.068], ["N", 0.3333, 0.6667, 0.068], ["N", 0.3333, 0.1667, 0.068], ["N", 0.5, 0.5, 0.068], ["N", 0.6667, 0.8333, 0.068], ["N", 0.5, 0.0, 0.068], ["N", 0.6667, 0.3333, 0.068], ["N", 0.8333, 0.6667, 0.068], ["N", 0.8333, 0.1667, 0.068], ["Ga", 0.0, 0.5, 0.1091], ["Ga", 0.1667, 0.8333, 0.1091], ["Ga", 0.0, 0.0, 0.1091], ["Ga", 0.1667, 0.3333, 0.1091], ["Ga", 0.3333, 0.6667, 0.1091], ["Ga", 0.3333, 0.1667, 0.1091], ["Ga", 0.5, 0.5, 0.1091], ["Ga", 0.6667, 0.8333, 0.1091], ["Ga", 0.5, 0.0, 0.1091], ["Ga", 0.6667, 0.3333, 0.1091], ["Ga", 0.8333, 0.6667, 0.1091], ["Ga", 0.8333, 0.1667, 0.1091], ["N", 0.1667, 0.6667, 0.1225], ["N", 0.3333, 1.0, 0.1225], ["N", 0.1667, 0.1667, 0.1225], ["N", 0.3333, 0.5, 0.1225], ["N", 0.5, 0.8333, 0.1225], ["N", 0.5, 0.3333, 0.1225], ["N", 0.6667, 0.6667, 0.1225], ["N", 0.8333, 1.0, 0.1225], ["N", 0.6667, 0.1667, 0.1225], ["N", 0.8333, 0.5, 0.1225], ["N", 0.0, 0.8333, 0.1225], ["N", 1.0, 0.3333, 0.1225], ["Ga", 0.1667, 0.6667, 0.1636], ["Ga", 0.3333, 1.0, 0.1636], ["Ga", 0.1667, 0.1667, 0.1636], ["Ga", 0.3333, 0.5, 0.1636], ["Ga", 0.5, 0.8333, 0.1636], ["Ga", 0.5, 0.3333, 0.1636], ["Ga", 0.6667, 0.6667, 0.1636], ["Ga", 0.8333, 1.0, 0.1636], ["Ga", 0.6667, 0.1667, 0.1636], ["Ga", 0.8333, 0.5, 0.1636], ["Ga", 0.0, 0.8333, 0.1636], ["Ga", 1.0, 0.3333, 0.1636], ["N", 0.0, 0.5, 0.1771], ["N", 0.1667, 0.8333, 0.1771], ["N", 0.0, 0.0, 0.1771], ["N", 0.1667, 0.3333, 0.1771], ["N", 0.3333, 0.6667, 0.1771], ["N", 0.3333, 0.1667, 0.1771], ["N", 0.5, 0.5, 0.1771], ["N", 0.6667, 0.8333, 0.1771], ["N", 0.5, 0.0, 0.1771], ["N", 0.6667, 0.3333, 0.1771], ["N", 0.8333, 0.6667, 0.1771], ["N", 0.8333, 0.1667, 0.1771], ["Ga", 0.0, 0.5, 0.2182], ["Ga", 0.1667, 0.8333, 0.2182], ["Ga", 0.0, 0.0, 0.2182], ["Ga", 0.1667, 0.3333, 0.2182], ["Ga", 0.3333, 0.6667, 0.2182], ["Ga", 0.3333, 0.1667, 0.2182], ["Ga", 0.5, 0.5, 0.2182], ["Ga", 0.6667, 0.8333, 0.2182], ["Ga", 0.5, 0.0, 0.2182], ["Ga", 0.6667, 0.3333, 0.2182], ["Ga", 0.8333, 0.6667, 0.2182], ["Ga", 0.8333, 0.1667, 0.2182], ["N", 0.1667, 0.6667, 0.2316], ["N", 0.3333, 1.0, 0.2316], ["N", 0.1667, 0.1667, 0.2316], ["N", 0.3333, 0.5, 0.2316], ["N", 0.5, 0.8333, 0.2316], ["N", 0.5, 0.3333, 0.2316], ["N", 0.6667, 0.6667, 0.2316], ["N", 0.8333, 1.0, 0.2316], ["N", 0.6667, 0.1667, 0.2316], ["N", 0.8333, 0.5, 0.2316], ["N", 0.0, 0.8333, 0.2316], ["N", 1.0, 0.3333, 0.2316], ["H", 0.3333, 1.0, 0.253], ["H", 0.1667, 0.1667, 0.253], ["H", 0.3333, 0.5, 0.253], ["H", 0.5, 0.8333, 0.253], ["H", 0.6667, 0.6667, 0.253], ["H", 0.6667, 0.1667, 0.253], ["H", 0.8333, 0.5, 0.253], ["H", 0.0, 0.8333, 0.253], ["H", 1.0, 0.3333, 0.253], ["N", 0.8252, 0.1805, 0.9567], ["N", 0.5078, 0.6573, 0.6661], ["O", 0.5884, 0.2737, 0.9635], ["N", 0.0519, 0.9314, 0.8073], ["N", 0.156, 0.4201, 0.8444], ["O", 0.8686, 0.9432, 0.9092], ["O", 0.7061, 0.4555, 0.6796], ["O", 0.5339, 0.2294, 0.8086], ["O", 0.3121, 0.46, 0.909], ["O", 0.8683, 0.9696, 0.6672], ["Al", 0.4594, 0.1942, 0.8837], ["Al", 0.8086, 0.841, 0.9425], ["O", 0.0716, 0.881, 0.8575], ["B", 0.6921, 0.0676, 0.9453], ["B", 0.4408, 0.1841, 0.786], ["B", 0.6352, 0.9932, 0.7145], ["O", 0.4003, 0.8549, 0.8512], ["O", 0.2986, 0.0772, 0.6662], ["Al", 0.3902, 0.942, 0.745], ["Al", 0.9514, 0.8963, 0.6895], ["Al", 0.6113, 0.4153, 0.751], ["N", 0.6756, 0.9918, 0.9203], ["O", 0.8771, 0.6188, 0.7258], ["O", 0.8978, 0.3704, 0.6852], ["O", 0.2327, 0.373, 0.966], ["O", 0.4332, 0.7556, 0.9073], ["O", 0.7697, 0.4816, 0.8243], ["O", 0.7083, 0.7939, 0.8316], ["Al", 0.0229, 0.9913, 0.8866], ["N", 0.062, 0.8501, 0.6678], ["O", 0.6287, 0.9045, 0.6954], ["Al", 0.7351, 0.5866, 0.7046], ["Al", 0.2677, 0.247, 0.7708], ["B", 0.3402, 0.8363, 0.6905], ["B", 0.7834, 0.5112, 0.7987], ["Al", 0.3295, 0.5665, 0.785], ["O", 0.1285, 0.9599, 0.9113], ["O", 0.6452, 0.4605, 0.9303], ["B", 0.9346, 0.2523, 0.9377], ["B", 0.7038, 0.2321, 0.6393], ["N", 0.9304, 0.9746, 0.8487], ["O", 0.3487, 0.1935, 0.6234], ["O", 0.3202, 0.4996, 0.698], ["O", 0.1648, 0.5466, 0.8828], ["O", 0.2263, 0.6515, 0.7859], ["O", 0.6207, 0.1799, 0.665], ["Al", 0.2483, 0.6957, 0.9046], ["B", 0.0345, 0.1289, 0.8501], ["O", 0.709, 0.138, 0.7131], ["O", 0.1782, 0.6115, 0.9359], ["Al", 0.4016, 0.4749, 0.7286], ["N", 0.8764, 0.6636, 0.6315], ["N", 0.3465, 0.4076, 0.6536], ["B", 0.0026, 0.3481, 0.6918], ["B", 0.8966, 0.5927, 0.7523], ["B", 0.2438, 0.9354, 0.9016], ["O", 0.5731, 0.5304, 0.6305], ["O", 0.563, 0.9597, 0.7409], ["O", 0.5246, 0.492, 0.8203], ["O", 0.7824, 0.1828, 0.6282], ["B", 0.4738, 0.5308, 0.6506], ["Al", 0.4656, 0.155, 0.6438], ["O", 0.7752, 0.7455, 0.6899], ["N", 0.6522, 0.3195, 0.6269], ["O", 0.1345, 0.8218, 0.6237], ["B", 0.1607, 0.5448, 0.8535], ["O", 0.404, 0.6825, 0.9628], ["N", 0.7747, 0.5286, 0.7711], ["B", 0.6836, 0.5968, 0.9372], ["O", 0.8315, 0.0233, 0.7927], ["O", 0.4603, 0.3171, 0.77], ["N", 0.1004, 0.1788, 0.8757], ["O", 0.3273, 0.9435, 0.9244], ["N", 0.1148, 0.7726, 0.9619], ["B", 0.2474, 0.3861, 0.6767], ["O", 0.4416, 0.9924, 0.6263], ["B", 0.7559, 0.9674, 0.8999], ["Al", 0.3151, 0.7593, 0.8179], ["Al", 0.206, 0.4554, 0.9387], ["O", 0.9921, 0.0126, 0.6248], ["O", 0.1864, 0.2399, 0.6838], ["Al", 0.1475, 0.3602, 0.8854], ["O", 0.356, 0.9314, 0.709], ["O", 0.0473, 0.4756, 0.6272], ["O", 0.0802, 0.1587, 0.7636], ["Al", 0.6443, 0.1613, 0.7467], ["B", 0.1605, 0.3449, 0.8211], ["N", 0.5492, 0.0038, 0.9602], ["B", 0.5919, 0.329, 0.9379], ["O", 0.4271, 0.6844, 0.8124], ["B", 0.092, 0.6371, 0.9544], ["N", 0.285, 0.1081, 0.7902], ["O", 0.7716, 0.1976, 0.7732], ["O", 0.2562, 0.8957, 0.8162], ["O", 0.1152, 0.4023, 0.6692], ["B", 0.0864, 0.3915, 0.6395], ["O", 0.0249, 0.0085, 0.7162], ["O", 0.9923, 0.5117, 0.9649], ["O", 0.6898, 0.8586, 0.9645], ["O", 0.1142, 0.296, 0.6263], ["B", 0.2092, 0.9358, 0.6665], ["Al", 0.516, 0.8297, 0.8718], ["Al", 0.7234, 0.2983, 0.6948], ["O", 0.2975, 0.0874, 0.9627], ["O", 0.0714, 0.1945, 0.8229], ["B", 0.3535, 0.856, 0.6367], ["Al", 0.1025, 0.186, 0.722], ["Al", 0.4427, 0.078, 0.9462], ["O", 0.9857, 0.9493, 0.9605], ["O", 0.2943, 0.8591, 0.6637], ["Al", 0.7181, 0.502, 0.6437], ["N", 0.6358, 0.6752, 0.9232], ["O", 0.0224, 0.289, 0.7142], ["Al", 0.5758, 0.3741, 0.8295], ["Al", 0.5434, 0.645, 0.8315], ["O", 0.4783, 0.1034, 0.7636], ["O", 0.3223, 0.0308, 0.8776], ["O", 0.239, 0.3866, 0.7966], ["O", 0.2298, 0.8246, 0.7576], ["O", 0.2806, 0.3008, 0.7347], ["B", 0.7756, 0.8992, 0.8498], ["B", 0.8013, 0.1097, 0.7826], ["B", 0.0158, 0.7694, 0.6412], ["O", 0.792, 0.672, 0.9575], ["O", 0.4896, 0.6541, 0.8663], ["N", 0.7077, 0.9361, 0.8716], ["O", 0.4057, 0.5829, 0.754], ["Al", 0.0086, 0.0577, 0.7927], ["O", 0.7306, 0.8717, 0.6294], ["O", 0.5775, 0.5094, 0.7249], ["O", 0.5146, 0.2174, 0.919], ["Al", 0.4782, 0.6066, 0.9019], ["O", 0.1648, 0.6568, 0.8401], ["Al", 0.6807, 0.8199, 0.6715], ["Al", 0.2257, 0.8576, 0.8541], ["Al", 0.5325, 0.831, 0.9436], ["B", 0.1559, 0.6956, 0.7678], ["B", 0.8698, 0.9582, 0.6388], ["B", 0.0113, 0.9128, 0.8356], ["B", 0.2018, 0.9775, 0.803], ["Al", 0.2471, 0.2155, 0.6505], ["O", 0.5474, 0.3347, 0.8647], ["O", 0.1861, 0.7959, 0.8897], ["O", 0.3427, 0.74, 0.6268], ["N", 0.0391, 0.3212, 0.9205], ["O", 0.0178, 0.6077, 0.7637], ["O", 0.352, 0.7218, 0.6934], ["Al", 0.1378, 0.9378, 0.9482], ["O", 0.6628, 0.3161, 0.7299], ["B", 0.3978, 0.635, 0.6846]]}, "definitions": "The barrier for holes is the channel's valence edge less the insulator's, and that for electrons is the insulator's conduction edge less the channel's. By our own rule, the glass's valence edge passes over one filled level for every 20 anions, which in oxides usually puts it 0.2 to 0.7 eV under the highest, and with nitrogen can put it further. Its conduction edge passes over up to as many empty levels that are spread over fewer than ten atoms.", "run_times": ["r²SCAN and HSE06 on the channel's crystal (4 atoms): 11 s on 16 vCPUs (Intel Xeon).", "melt, quench and vibrations of the glass with PET-MAD, 6 runs (132 atoms): 3,272 to 4,086 s each on 4 vCPUs (AMD EPYC).", "r²SCAN relaxation of the glass in the DFT code, 6 runs (132 atoms): 160 to 416 s each on 16 vCPUs (AMD EPYC, Intel Xeon).", "levels of the glass in the DFT code, once with HSE06 and twice with dielectric-dependent PBE0, 6 runs (132 atoms): 178 to 920 s each on 16 vCPUs (AMD EPYC, Intel Xeon).", "melt and quench of the insulator on the channel with PET-MAD, 10 runs (318 atoms): 920 to 4,682 s each on 16 vCPUs (AMD EPYC, Intel Xeon).", "r²SCAN relaxation of the stack in the DFT code, 10 runs (408 atoms): 345 to 1,339 s each on 16 vCPUs (AMD EPYC, Intel Xeon)."]}